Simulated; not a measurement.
{"formula": "Sc2MgCSb", "space_group": "P4/mmm", "property": "plasma frequency and Fermi velocity", "method": {"name": "r²SCAN", "program": "The DFT code and BoltzTraP2 26.3.1", "known_error": "In our tests on 28 metals, its plasma frequencies missed the measured ones by 13% in the median and were mostly too high, most of all in the magnets Fe and FeSn, at 1.7 and 2.6 times the measured."}, "notes": ["BoltzTraP2 interpolated the bands from 216 irreducible k-points. The sums over the Fermi surface are at 300 K, without spin–orbit coupling. The plasma frequency is Drude's, unscreened. All electrons are taken to have one mean free path λ, which isn't calculated. Correlations that make electrons heavier are left out."], "structure": {"cell": {"a": 4.553, "c": 4.347}, "sites": [["Sc", "2e", 0, 0.5, 0.5], ["Mg", "1a", 0, 0, 0], ["C", "1b", 0, 0, 0.5], ["Sb", "1c", 0.5, 0.5, 0]], "relaxed_in": "r²SCAN", "starting_structure": "a calculated one from the Open Quantum Materials Database"}, "values": {"plasma_frequency_eV": 3.46, "rms_fermi_velocity_1e5_m_per_s": 4.76, "resistivity_times_mean_free_path_1e-16_ohm_m2": 20.1, "lowest_plasma_frequency_eV": 3.3, "highest_plasma_frequency_eV": 3.76, "resistivity_times_mean_free_path_along_best_axis_1e-16_ohm_m2": 18.1, "resistivity_times_mean_free_path_along_worst_axis_1e-16_ohm_m2": 21.2}, "ground_state": {"method": "r²SCAN", "program": "dft", "energy_above_hull_meV_per_atom": 0, "magnetic_order": "none"}, "notes_on_the_results": {"notes": ["The plasma frequency is 3.30 eV in the ab plane and 3.76 along c, with a root mean square of 3.46. On their own k-mesh, these sums have 0.36 states per eV and atom at the Fermi level.", "The resistivity times λ is 21.2 × 10⁻¹⁶ Ω m² in the ab plane and 18.1 along c, with a harmonic mean of 20.1."]}, "run_times": {"this_property": ["r²SCAN single point with band energies, 3 runs (5 atoms, 490 k-points): from 11 s (bands at 90 k-points) to 23 s (bands at 320 k-points) on 4 vCPUs (AMD EPYC), summing to 46 s.", "BoltzTraP2, band interpolation and Boltzmann transport, 2 runs (5 atoms, 5 bands): 4 s (216 irreducible k-points) and 5 s (90 irreducible k-points) on 4 vCPUs (Intel Xeon).", "Together these used 3.7 vCPU-minutes."]}}